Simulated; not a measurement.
{"title": "A matched pair for the selective deposition of HfO₂: HfCl₄, with aniline as the inhibitor, on Cu(111) and on nitrided HfO₂", "precursor": "HfCl₄ [hafnium tetrachloride]", "inhibitor": "aniline", "co-reactant": "H₂O [water]", "series": ["Selective deposition: HfCl₄ [hafnium tetrachloride], after aniline, on two surfaces. The first is bare Cu(111), and the second is each member in turn"], "method": "Plane-wave PAW DFT, on periodic slabs. Learned potentials quenched any glass and proposed the poses and paths, and r²SCAN+rVV10 refined the lowest, so it gives the structures, bond lengths and charges. The other functionals' energies are single points on those structures, with hybrids only where the slab has a gap. A lower pose or path may exist, and only a few sorts of first reaction were searched. On a layer those were up to three sorts at what is left of the surface, and one attack on the inhibitor.", "known_errors": "Such calculations failed our test of whether they predict a measured selectivity. A kinetic rule, which we fixed beforehand, turned their energies into a call of growth on one surface, on the other, or with no selectivity. It was right for 22 of 50 published cases (44%), where always saying “no selectivity” is right for 25. Of the 25 selective cases it got 6 and had 3 backwards, and it called 9 of the other 25 selective. Where all the functionals agreed it was right for 19 of 38. On 24 further cases it got 11, as does that same guess. This tests the slabs, the energies and that rule together, and says nothing of any one energy's accuracy. The simpler comparisons of rates that are given here weren't tested themselves, and neither they nor the methods' agreement should be read as a forecast of whether or where a film grows. Each surface is one small, ideal patch, which is taken to stay as it is. A rate is that of the most reactive site that was found, however scarce, so a face with few such sites can seem as reactive as one with many. Steps, grain boundaries, dirt, later reactions, the precursor's decomposition in the gas and the growth of nuclei are left out, so a ratio of first steps' rates isn't a film's selectivity. This method's transition states missed our check against measurements: r²SCAN+rVV10 put 18 of 19, mostly of small molecules on silicon and metals, lower against the gas than experiments do, and was off by 0.38 eV on average (76% of their mean size, or 3.7 decades in a rate at 250 °C), and rev-vdW-DF2 by 0.30 eV (59%). A second check judged r²SCAN+rVV10's mean errors by pass marks that we fixed beforehand. Its measurements are mostly of small molecules, and its desorptions mostly of weakly bound ones, near 200 K. The 55 free-energy barriers to desorption from metals were 22% off, mostly too high, which passes, but is no better than guessing one value for all (rev-vdW-DF2 was 30% off, mostly too low, and misses). Without Au and Ag r²SCAN+rVV10's error is 32%, which would miss. The 31 on bare oxides and graphite were 18% off, which passes (rev-vdW-DF2 was 29% off, and misses). The 20 prefactors of desorption were 1.5 decades off, mostly too high, which only just passes, but is no better than guessing one value for all. The 16 free-energy barriers to a first reaction on metals were 26% off, mostly too low, which misses (rev-vdW-DF2 was 26% off, mostly too low, and misses). The 14 free-energy barriers to a layer's decomposition on metals were 51% off, mostly too high, which misses, and is no better than guessing one value for all (rev-vdW-DF2 was 50% off, and misses). The worst was four times too high, in a perfect layer that left its fragments no free site, and 3 more layers gave no value. The 10 chances that a precursor reacts at a collision were 4.2 decades off, too high in 8, which misses, and is no better than guessing one value for all (rev-vdW-DF2 was 4.0 decades off, too high in 8, and misses). About half of those references are our estimates from the dose that saturates a face, whereas the calculation is for its best site. The 12 chances that H₂ or CH₄ reacts at a collision with a metal were 1.6 decades off, too high in 12, which passes (rev-vdW-DF2 was 1.0 decades off, too high in 10, and passes). The 43 full layers' densities were 27% off, which misses. On metals the outcome was right for 42 of 43 molecules that react on heating, and 18 of 27 that leave whole, which misses. Another 5 of its slowest cases hadn't ended. No rate was checked for a precursor of Mo, Ru or Hf, on a native oxide, or for any precursor on a layer. The nitrided HfO₂ slab isn't in its lowest form. The values here count from the slab as it was prepared, unless they say otherwise. We didn't test whether a state has taken a lower form.", "definitions": "Energies are electronic ones, in eV, with no zero-point term. A binding energy, a top and a reaction energy count from the surface and the molecule apart, and are negative where they lie lower. A reaction's top is its highest saddle, or what stands in for one, and its products may lie higher still. Its barrier is that top above the whole molecule's bound state, as it's given. No barrier was searched between that state and the gas or a path's start, so the desorption barrier is taken as the binding's size. A reaction's values are those of the site where its path was followed, and its product may lie lower at another. A table of the fastest reaction's rates takes each method's own fastest at each temperature. But on a layer each reaction's way in from the gas was followed too, and gives the top where it's the harder step. A layer's loss counts from the intact layer, with any co-reactant apart. It's that of one of the better-held molecules, so a weaker one may go sooner, and the last ones later. A method that has no value for it is given r²SCAN+rVV10's in the fates. Those and the uptakes are a freshly dosed layer's, before any co-reactant. A star marks what is bound to the surface, and ·H a molecule or ligand that has taken up a hydrogen.", "rates": {"about": "Rates are by transition-state theory, from each named method's energies on r²SCAN+rVV10's structures, with a value for each temperature. The spread is the range of the methods' logarithms. rev-vdW-DF2 and optB88-vdW are close kin, so their agreement shows little. Gases are ideal, with their translation, rigid rotation, symmetry number and spin. Calculated vibrations are r²SCAN+rVV10's harmonic ones, of the whole molecule and of the surface's light atoms that it engages. A small imaginary one counts as real, and any under 50 cm⁻¹ is raised to that. Vibrations from the clean face are r²SCAN+rVV10's harmonic ones for the same sort of state without the inhibitor, so they leave out any entropy that crowding takes. Estimated vibrations come from a rule of ours, which turns a gas's rigid motions into soft vibrations and is fitted to calculated ones, so their prefactors are only typical ones. On 919 calculated states, most of them outside that fit, it misses the free energy's thermal part by 12% on average (about 13-fold in a rate at 280 °C), and by far more with bulky ligands, so it's shifted to match a like calculated state where there is one. Every site is taken to cover 0.2 nm², to match the calculated one, to ignore its neighbours and to trap each molecule that strikes it while it's empty. Desorption follows from that by detailed balance. “At once” marks a constant over kT/h, about 10¹³ s⁻¹, where this theory fails and no spread is given. A reaction's rate is how fast an unreacted site is converted for good, if that were its only reaction. A product can fall back until its by-product leaves, or until a further step uses it up, which is assumed to take a second. Only the time that a site spends unreacted is counted, so a rate can exceed that step's. A layer's group that leaves as a molecule counts as lost only once it's in the gas. An H atom that splits off an arriving molecule on a metal is assumed not to return. The rate includes the wait for a molecule, so it can't exceed the collisions, and methods that all reach that limit may still differ on the barrier. Tunnelling, other conformers and a weakly bound molecule's free gliding are left out, so the spread isn't the whole error. These are single steps on an ideal face, and not rates of growth.", "celsius": [150, 250, 350], "pressures_Pa": {"precursor": 10, "inhibitor": 100, "co-reactant": 100}}, "surfaces": {"Cu(111)": {"is": "bare Cu(111)", "work_function_eV": {"r²SCAN+rVV10": 4.93}}, "nitrided HfO₂": {"is": "aminated monoclinic HfO₂(001), with 3.8 bridging NH₂ and 3.8 bridging OH per nm²", "slab's_band_edges_from_the_vacuum_eV": {"r²SCAN+rVV10": {"highest_filled": -6.02, "lowest_empty": -1.75}, "HSE06-D3(BJ)": {"highest_filled": -6.7, "lowest_empty": -1.33}}}}, "precursor_on_the_clean_surfaces": {"Cu(111)": {"cell": "0.88 nm², 64 atoms before the gas, 4×4 k-points and 510 eV", "whole_molecule": {"held_by": "4 bonds between its Hf and the face's Cu and 3 bonds between its Cl and the face's Cu", "shortest_distances_Å": {"its Hf to the face's Cu": 2.51, "its Cl to the face's Cu": 2.43}, "its_most_stretched_bond": "Hf–Cl, by 8%", "bader_charge_of_the_bound_molecule_e": -0.3, "binding_energy_eV": {"r²SCAN+rVV10": -1.24, "rev-vdW-DF2": -0.72, "optB88-vdW": -0.78, "spread": "0.52 eV (42%)"}, "vibrations": "calculated", "desorption": {"log10_prefactor_per_second_at_250_C": 16.5, "log10_rate_constant_per_second": {"r²SCAN+rVV10": [3.0, 5.6, 7.4], "rev-vdW-DF2": [9.2, 10.6, 11.6], "optB88-vdW": [8.5, 10.1, 11.1], "spread": [6.2, 5.0, 4.2]}}}, "fastest_reaction_by_r²SCAN+rVV10_at_250_C": {"equation": "HfCl₄ → HfCl₃* + Cl*", "doubts": ["Some of these results are doubtful; see the notes after them."], "sort": "scission of its Hf–Cl bond", "lengths_at_its_top_Å": {"Hf–Cl, parting": 2.95}, "bader_charge_of_the_gas's_atoms_at_its_end_e": -0.21, "vibrations": "calculated", "log10_prefactor_per_second_at_250_C": 12.8, "notes_on_the_results": {"doubts": ["By r²SCAN+rVV10 at 250 °C its product mostly falls back, so its rate rests on the assumed further step, and would be higher if that is quicker, as when its parts move apart on the metal or one of them desorbs."]}}}, "nitrided HfO₂": {"cell": "1.06 nm², 128 atoms before the gas, 1×1 k-points and 540 eV", "whole_molecule": {"held_by": "1 bond between its Hf and the face's O, 1 bond between its Hf and the face's N, 2 bonds between its Cl and the face's Hf and 4 hydrogen bonds between its Cl and the face's H", "shortest_distances_Å": {"its Hf to the face's O": 2.05, "its Hf to the face's N": 2.58, "its Cl to the face's Hf": 2.89}, "its_most_stretched_bond": "Hf–Cl, by 8%", "bader_charge_of_the_bound_molecule_e": -0.13, "binding_energy_eV": {"r²SCAN+rVV10": -2.4, "rev-vdW-DF2": -1.95, "optB88-vdW": -2.16, "HSE06-D3(BJ)": -2.65, "ωB97M-V": -2.6, "spread": "0.70 eV (29%)"}, "vibrations": "calculated", "desorption": {"log10_prefactor_per_second_at_250_C": 17.4, "log10_rate_constant_per_second": {"r²SCAN+rVV10": [-9.8, -4.6, -1.1], "rev-vdW-DF2": [-4.5, -0.3], "optB88-vdW": [-7.0, 0.8], "HSE06-D3(BJ)": [-12.9, -7.1, -3.2], "ωB97M-V": [-12.3, -6.6, -2.8]}}}, "fastest_reaction_by_r²SCAN+rVV10_at_250_C": {"equation": "O–H* + HfCl₄ → O–HfCl₃* + HCl", "sort": "exchange of its Cl with the face's O–H", "lengths_at_its_top_Å": {"O–H, parting": 1.52, "H–Cl, forming": 1.38, "Hf–O, forming": 2.19}, "reaction_energy_with_the_by_product_in_the_gas_eV": {"r²SCAN+rVV10": -1.65, "rev-vdW-DF2": -1.33, "optB88-vdW": -1.52, "HSE06-D3(BJ)": -1.92, "ωB97M-V": -1.91, "spread": "0.59 eV (36%)"}, "desorption_barrier_of_the_by_product_eV": {"r²SCAN+rVV10": 0.62, "rev-vdW-DF2": 0.5, "HSE06-D3(BJ)": 0.6, "ωB97M-V": 0.5}, "vibrations": "calculated", "log10_prefactor_per_second_at_250_C": 12.7}, "other_reactions": [{"equation": "N–H* + HfCl₄ → N–HfCl₃* + HCl", "r²SCAN+rVV10": {"reaction_energy_with_the_by_product_in_the_gas_eV": -0.97}}, {"equation": "HfCl₄ → HfCl₃* + Cl*", "notes_on_the_results": {"doubts": ["At 250 °C its product mostly falls back.", "A path with a saddle 0.73 eV lower was passed over, for its poorer product or its other stages."]}}]}}, "inhibitor_on_the_clean_surfaces": {"Cu(111)": {"cell": "0.88 nm², 64 atoms before the gas, 4×4 k-points and 510 eV", "whole_molecule": {"held_by": "1 bond between its N and the face's Cu", "shortest_distances_Å": {"its N to the face's Cu": 2.21}, "bader_charge_of_the_bound_molecule_e": 0.06, "binding_energy_eV": {"r²SCAN+rVV10": -1.18, "rev-vdW-DF2": -0.86, "optB88-vdW": -0.96, "spread": "0.32 eV (27%)"}, "vibrations": "calculated", "desorption": {"log10_prefactor_per_second_at_250_C": 17.2, "log10_rate_constant_per_second": {"r²SCAN+rVV10": [4.3, 6.8, 8.4], "rev-vdW-DF2": [8.1, 9.8, 11.0], "optB88-vdW": [6.9, 8.9, 10.2], "spread": [3.8, 3.0, 2.6]}}}, "fastest_reaction_by_r²SCAN+rVV10_at_250_C": {"equation": "aniline → NHPh* + H*, by N–H scission", "doubts": ["Some of these results are doubtful; see the notes after them."], "sort": "scission of its N–H bond", "lengths_at_its_top_Å": {"N–H, parting": 1.62}, "bader_charge_of_the_gas's_atoms_at_its_end_e": -0.78, "reaction_energy_eV": {"r²SCAN+rVV10": -0.78, "rev-vdW-DF2": -0.26, "optB88-vdW": -0.29, "spread": "0.52 eV (67%)"}, "vibrations": "calculated", "log10_prefactor_per_second_at_250_C": 12.5, "notes_on_the_results": {"doubts": ["By r²SCAN+rVV10 at 250 °C its H could return within a second, so its rate holds only if that H is carried off.", "Its reaction energy is that of a lower form of the product, to which no way was calculated."]}}, "other_reactions": [{"equation": "aniline → C₆H₆N* + H*, by C–H scission", "r²SCAN+rVV10": {"reaction_energy_eV": -0.48}}]}, "nitrided HfO₂": {"cell": "1.06 nm², 128 atoms before the gas, 1×1 k-points and 540 eV", "whole_molecule": {"held_by": "1 bond between its N and the face's Hf and 1 hydrogen bond between its H and the face's O", "shortest_distances_Å": {"its N to the face's Hf": 2.55, "its H to the face's O": 2.04}, "bader_charge_of_the_bound_molecule_e": 0.04, "binding_energy_eV": {"r²SCAN+rVV10": -1.02, "rev-vdW-DF2": -0.82, "optB88-vdW": -0.99, "HSE06-D3(BJ)": -1.09, "ωB97M-V": -1.11, "spread": "0.29 eV (28%)"}, "vibrations": "calculated", "desorption": {"log10_prefactor_per_second_at_250_C": 17.8, "log10_rate_constant_per_second": {"r²SCAN+rVV10": [7.1, 9.2, 10.6], "rev-vdW-DF2": [9.5, 11.1, 12.1], "optB88-vdW": [9.5, 10.8], "HSE06-D3(BJ)": [6.2, 8.5, 9.9], "ωB97M-V": [8.3, 9.8]}}}, "fastest_reaction_by_r²SCAN+rVV10_at_250_C": {"equation": "NH₂* + aniline → NHPh* + NH₃", "doubts": ["Its top is the highest structure on the lowest way through all that DFT's search calculated, and may be no true saddle.", "Some of these results are doubtful; see the notes after them."], "sort": "condensation of its N–H with the face's N–H group", "lengths_at_its_top_Å": {"N–H, parting": 1.39, "H–N, forming": 1.23, "Hf–N, forming": 2.32}, "the_same_with_the_product_settled_to_a_lower_form_which_the_rates_do_not_use_eV": {"r²SCAN+rVV10": -0.03, "rev-vdW-DF2": 0.01, "optB88-vdW": -0.08, "HSE06-D3(BJ)": -0.16, "ωB97M-V": -0.08, "spread": "0.17 eV"}, "vibrations": "calculated", "log10_prefactor_per_second_at_250_C": 13.1, "notes_on_the_results": {"doubts": ["An approximate top stands in for its transition state, so its rate is rough."]}}, "other_reactions": [{"equation": "aniline → NHPh* + H*, by N–H scission", "r²SCAN+rVV10": {"reaction_energy_eV": -0.46}, "notes_on_the_results": {"doubts": ["At 250 °C its product mostly falls back."]}}]}}, "inhibitor_layers": {"Cu(111)": {"form": "a layer of C₆H₆N from aniline, held by N–Cu bonds (aniline → C₆H₆N* + ½ H₂)", "height_Å": 6.4, "bonds_to_the_face": {"N–Cu": {"for_each_molecule": 2.0, "mean_Å": 2.04}}, "share_of_the_face_hidden_from_above": 1.0, "widest_opening_from_above_Å": 0.1, "widest_opening_with_one_missing_Å": 1.8, "energy_of_adding_the_first_eV": {"r²SCAN+rVV10": -0.46, "rev-vdW-DF2": -0.1, "optB88-vdW": -0.18, "spread": "0.36 eV (78%)"}, "loss_by_H₂O": {"equation": "C₆H₆N* + H₂O → aniline + OH*", "doubts": ["Some of these results are doubtful; see the notes after them."], "reaction_energy_with_the_by_product_in_the_gas_eV": {"r²SCAN+rVV10": 0.24, "rev-vdW-DF2": 0.18, "optB88-vdW": 0.34, "spread": "0.16 eV (67%)"}, "the_same_with_the_product_settled_to_a_lower_form_which_the_rates_do_not_use_eV": {"r²SCAN+rVV10": 0.1, "rev-vdW-DF2": 0.03, "optB88-vdW": 0.17, "spread": "0.14 eV (140%)"}, "vibrations": "calculated", "log10_rate_per_molecule_per_second": {"r²SCAN+rVV10": [0.7, 0.9, 1.0], "rev-vdW-DF2": [-0.9, -0.4, 0.0], "optB88-vdW": [-0.5, 0.0, 0.3], "spread": [1.6, 1.3, 1.0]}, "notes_on_the_results": {"doubts": ["The layer is crowded, in that its weakest molecule gains 0.6 eV less than a lone one in r²SCAN+rVV10. Any one molecule's loss can relieve that, so a fast loss may only thin the layer."]}}, "notes_on_the_results": {"doubts": ["At 200 °C, with the inhibitor at 100 Pa and what it gives off at 0.1 Pa, this layer's free energy is about 1.2 eV a cell above that of the clean face, by r²SCAN+rVV10 and a lone molecule's thermal terms. So it would fill only with more of the inhibitor, or less of that gas."]}}, "nitrided HfO₂": {"form": "a layer of C₆H₆N from aniline, held by N–Hf bonds, in place of some of the face's NH₂ (aniline + NH₂* → C₆H₆N* + NH₃)", "molecules_in_the_cell": 4, "molecules_per_nm2": 3.8, "bonds_to_the_face": {"N–Hf": {"for_each_molecule": 2.0, "mean_Å": 2.28}}, "share_of_the_face_hidden_from_above": 0.88, "widest_opening_from_above_Å": 0.9, "widest_opening_with_one_missing_Å": 4.9, "face's_protons_left_in_the_cell": {"O–H": 4}, "energy_of_adding_the_first_eV": {"r²SCAN+rVV10": -0.04, "rev-vdW-DF2": 0.01, "optB88-vdW": -0.08, "HSE06-D3(BJ)": -0.16, "ωB97M-V": -0.08, "spread": "0.17 eV"}, "loss_by_heat": {"equation": "C₆H₆N* + H* → aniline", "note": "In r²SCAN+rVV10 its top is crossed far faster than this, and the rate is set by the escape of what leaves.", "reaction_energy_with_the_by_product_adsorbed_eV": {"r²SCAN+rVV10": 0.03, "rev-vdW-DF2": -0.06, "optB88-vdW": -0.12, "HSE06-D3(BJ)": 0.1, "ωB97M-V": -0.03, "spread": "0.22 eV"}, "reaction_energy_with_the_by_product_in_the_gas_eV": {"r²SCAN+rVV10": 1.73, "rev-vdW-DF2": 1.43, "optB88-vdW": 1.64, "HSE06-D3(BJ)": 1.88, "ωB97M-V": 1.82, "spread": "0.45 eV (26%)"}, "vibrations": "calculated", "log10_rate_per_molecule_per_second": {"r²SCAN+rVV10": [-1.4, 4.8], "rev-vdW-DF2": [1.6, 4.7, 6.8], "optB88-vdW": [-1.7, 2.1, 4.6], "HSE06-D3(BJ)": [-3.1, 1.0, 3.7], "ωB97M-V": [-2.9, 1.1, 3.8]}}}}, "precursor_on_a_full_layer": {"nitrided HfO₂": {"note": "These take the layer as given, though r²SCAN+rVV10 doesn't show it to stay at 250 or 350 °C.", "cell": "1.06 nm², with 168 atoms in the slab and its layer, 1×1 k-points and a cutoff of 540 eV", "not_searched": ["The layer leaves no site for exchange of its Cl with the face's N–H.", "The clean face's reaction HfCl₄ → HfCl₃* + Cl* wasn't searched here."], "whole_molecule": {"held_by": "bonding of its Cl to the face's Hf, bonding of its Hf to an inhibitor's C, hydrogen bonding of its Cl to the face's H and hydrogen bonding of its Cl to an inhibitor's H", "shortest_distances_Å": {"its Hf to an inhibitor's C": 2.61, "its Cl to the face's Hf": 2.79}, "height_of_its_Hf_above_the_undisturbed_layer's_highest_heavy_atom_Å": -0.9, "bader_charge_of_the_bound_molecule_e": -0.21, "binding_energy_eV": {"r²SCAN+rVV10": -0.87, "rev-vdW-DF2": -0.47, "optB88-vdW": -0.71, "HSE06-D3(BJ)": -0.9, "ωB97M-V": -1.24, "spread": "0.77 eV (89%)"}, "vibrations": "estimated", "desorption": {"log10_prefactor_per_second_at_250_C": 17.8, "log10_rate_constant_per_second": {"r²SCAN+rVV10": [9.5, 10.8], "rev-vdW-DF2": [12.2, "at once", "at once"], "optB88-vdW": [9.4, 11.0, 12.1], "HSE06-D3(BJ)": [7.1, 9.2, 10.5], "ωB97M-V": [3.1, 5.9, 7.8]}}}, "fastest_reaction_by_r²SCAN+rVV10_at_250_C": {"equation": "[C₆H₆N]* + HfCl₄ → Cl* + [C₆H₆N]HfCl₃, where the inhibitor's group is in square brackets", "doubts": ["Some of these results are doubtful; see the notes after them."], "sort": "an attack at the N that anchors the inhibitor, with a ligand going to the face's Hf", "vibrations": "estimated", "notes_on_the_results": {"doubts": ["Its energy rises all the way to its products, with no transition state.", "Other bonds changed too, or an inhibitor was pushed up, and the energies include that."]}}}}, "precursor_on_a_layer_with_one_molecule_missing": {"Cu(111)": {"note": "These take the layer as given, though r²SCAN+rVV10 doesn't show it to stay at 350 °C.", "cell": "1.48 nm², with 199 atoms in the slab and its layer, 2×2 k-points and a cutoff of 510 eV", "not_searched": ["The products of scission of its Hf–Cl bond didn't keep their bonds as DFT relaxed them."], "whole_molecule": {"held_by": "no bond or hydrogen bond, going by distances", "shortest_distances_Å": {"its Hf to an inhibitor's H": 3.23}, "height_of_its_Hf_above_the_undisturbed_layer's_highest_heavy_atom_Å": 3.1, "bader_charge_of_the_bound_molecule_e": -0.01, "binding_energy_eV": {"r²SCAN+rVV10": -0.38, "rev-vdW-DF2": -0.32, "optB88-vdW": -0.5, "spread": "0.18 eV (47%)"}, "vibrations": "estimated", "desorption": {"log10_rate_constant_per_second": {"r²SCAN+rVV10": ["at once", "at once", "at once"], "rev-vdW-DF2": ["at once", "at once", "at once"], "optB88-vdW": [11.8, 12.8, "at once"]}}}}, "nitrided HfO₂": {"note": "These take the layer as given, though r²SCAN+rVV10 doesn't show it to stay at 250 or 350 °C.", "cell": "1.06 nm², with 158 atoms in the slab and its layer, 1×1 k-points and a cutoff of 540 eV", "not_searched": ["The clean face's reaction HfCl₄ → HfCl₃* + Cl* wasn't searched here."], "whole_molecule": {"held_by": "bonding of its Hf to the face's O, bonding of its Hf to the face's N, bonding of its Cl to the face's Hf and hydrogen bonding of its Cl to the face's H", "shortest_distances_Å": {"its Cl to the face's Hf": 2.71, "its Hf to the face's N": 2.41, "its Hf to the face's O": 2.09}, "bader_charge_of_the_bound_molecule_e": -0.12, "binding_energy_eV": {"r²SCAN+rVV10": -1.96, "rev-vdW-DF2": -1.48, "optB88-vdW": -1.8, "HSE06-D3(BJ)": -2.24, "ωB97M-V": -2.37, "spread": "0.89 eV (45%)"}, "vibrations": "estimated", "desorption": {"log10_prefactor_per_second_at_250_C": 18.3, "log10_rate_constant_per_second": {"r²SCAN+rVV10": [-0.7], "rev-vdW-DF2": [0.5, 3.9, 6.2], "optB88-vdW": [-3.3, 0.8, 3.6], "HSE06-D3(BJ)": [-8.5, -3.4, 0.1], "ωB97M-V": [-10.0, -4.6, -0.9]}}}, "other_reactions": [{"equation": "N–H* + HfCl₄ → N–HfCl₃* + HCl", "r²SCAN+rVV10": {"reaction_energy_with_the_by_product_in_the_gas_eV": -0.6}}]}}, "run_times": {"about": "Measured hours of all the calculations that this pair draws on, most of which other records share. A card is a GPU.", "programs": ["dft", "dft", "PET-MAD-S 1.6.0", "dft-python", "simple-dftd3 1.7"], "r²SCAN+rVV10": {"core_hours": 1102.52}, "rev-vdW-DF2": {"core_hours": 181.03}, "optB88-vdW": {"core_hours": 184.64}, "HSE06-D3(BJ)": {"core_hours": 260.03}, "ωB97M-V": {"core_hours": 598.17}, "searches, and other runs": {"core_hours": 877.21, "card_hours": 0.3}}}